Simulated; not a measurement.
{"property": "hyperfine couplings of a paramagnetic defect, as ESR and ENDOR would see them", "host": "monoclinic HfO₂", "formula": "HfO2", "defect": "Sn on a site of Hf next to Sn on a site of Hf", "symbol": "Sn_Hf–Sn_Hf", "charge": -1, "spin_S": "1/2", "method": "Every coupling is calculated by DFT, and not measured, in the plane-wave PAW program VASP 6.6.1 (a patched build), with the tensors as in Szász, Hornos, Marsman and Gali (Phys. Rev. B 88, 075202). Each is under its method's name: the screened hybrid HSE06; DD-PBE0, an unscreened hybrid with a share of 1/ε∞ = 0.22 of exact exchange (with ε∞ from r²SCAN in our DFT code); the meta-GGA r²SCAN; or the GGA PBEsol. With less exact exchange a trapped carrier tends to spread further. The cell has 144 sites, on r²SCAN's lattice from our DFT code, with the Γ point alone, a cutoff of 400 eV and the PAW files Hf_sv, O and Sn_d_GW. The starting structure and the spin came from an earlier search over sites, shapes and spins, in r²SCAN and HSE06 in our DFT code. HSE06 relaxed it at that spin, aiming at forces under 0.05 eV/Å. Each method was then made self-consistent at that one structure and spin, from HSE06's orbitals. The contact term includes VASP's perturbative term for the core's polarisation at O, which VASP finds with a GGA's potential in every method. It leaves out the frozen core's polarisation at Hf and Sn. No quadrupole coupling is given for Hf, as the field gradient there depends too much on the PAW file or on spin–orbit coupling. The calculation is scalar-relativistic, with no spin–orbit coupling, and so has no g shift and no orbital term. It has no vibrations either. Nuclear spins, moments and abundances are from EasySpin's table, after Stone (IAEA INDC(NDS)-0658 and 0650).", "lab_check": "For nuclei other than transition-metal guests' own, the method passed its check against 73 measured couplings of 45 centres: HSE06's median error in a coupling's size was 7%, with 65 within 30%. DD-PBE0's was 7%, r²SCAN's 10% and PBEsol's 19%. HSE06's median error in 16 measured quadrupole couplings' sizes was 8%, and 58 of 71 centres had the point group of their source's model. Signs weren't checked, and many of the measured values were read from abstracts or from others' tables. Another 8 measured centres have no finished calculation.", "known_error": "In tests in HSE06 on a few centres, the largest coupling of the atom with the most spin changed by up to 7% in a cell twice as large (5 centres, in SiC, AlN, Si₃N₄ and HfO₂), by up to 3% with a higher cutoff and finer grids (9 centres), and by under 1% when relaxed further (10). In the first two of those tests, weaker couplings changed by up to 11% and 6%. All of those were at the Γ point. For five more centres in smaller cells of InGaZnO₄, In₂O₃ and ZnO, three of them at a mean-value point, the higher cutoff and finer grids changed none by over 4%. In narrower gaps the spin reaches further, and the errors are larger: for Se⁺ in Si, in PBEsol, 512 sites on a mesh changed the nearest Si's coupling by about 20%, and a weaker one by over a factor of two. Each PAW file was tested on a few small radicals or free ions, against all-electron X2C in PySCF in the same functional, with the coupling's operator by our own code. Each isotope below has VASP's error in a for the worst test with s-like spin, and for the worst with pure p or d spin, whose a comes from polarisation alone, where there was such a test. Those errors are percentages of the all-electron HSE06 value, and a positive one lies on the side away from zero. With p or d spin, much of r²SCAN's and PBEsol's difference from HSE06 in a is this error in the core's treatment, so b and the atoms' spins compare the functionals more fairly. The field gradients weren't tested in that way. Quadrupole couplings of B, Zn, Ga, Ge and In may be somewhat off. Searching 61 defects again, with three times the random moves, found a lower state at 7 of their 183 stable charges (4%).", "definitions": "Couplings are for H = S·A·I, with the state's whole spin S, and include the sign of the isotope's magnetic moment. The isotropic part a is the contact term. The axial part b is half of the dipolar principal value of largest size, so an axial tensor has a + 2b along its axis and a − b across it. At g = 2, 28.0 MHz splits a line by 1 mT. Vzz is the electric field gradient's principal value of largest size, and η is |Vxx − Vyy|/|Vzz|. In the methods other than HSE06, b and Vzz are from the principal values whose axes lie nearest to HSE06's. An atom's spin is the net spin, in electrons, of all the space that is nearer to it than to any other atom, so a vacancy's is shared among its neighbours. The parts by angular momentum are those within its PAW sphere, which misses much of a diffuse orbital and can take in some of a neighbour's. Places are in Å from the defect's middle. They and the axes are in the Cartesian frame of the primitive cell below. A small v is a vacancy.", "notes": ["In the search this charge was never the lowest, at any Fermi level in the gap, so it would be seen only out of equilibrium, as after light or irradiation."], "structure_in_HSE06": {"in_words": "One Sn lies on a 7-fold site of Hf, with 7 O at 2.06 to 2.50 Å. One Sn lies on a 7-fold site of Hf, with 7 O at 2.03 to 2.51 Å. Those two atoms are 4.00 Å apart.", "atoms_as_element_x_y_z_spin": ["Sn 0.24 -1.47 -1.33 0.41", "Sn -0.24 1.47 1.33 0.01", "O 1.47 0.41 1.56 0.00", "O 0.85 2.99 0.51 0.00", "O -1.01 0.20 -0.08 0.05", "O 1.99 -0.42 -1.05 0.06", "O 1.33 -3.07 -2.11 0.06", "O 0.49 2.17 3.17 0.00", "O -1.82 2.60 2.19 0.00", "O 0.93 -2.18 0.59 0.04", "O -1.36 -0.05 2.48 0.00", "O -0.56 0.04 -2.86 0.10", "O -1.50 -2.69 -0.30 0.07", "O -1.06 -2.64 -3.11 0.05", "O -1.49 2.67 -0.49 0.01"]}, "spin_on_all_atoms_by_element": {"HSE06": {"Hf": 0.07, "O": 0.51, "Sn": 0.42}, "DD-PBE0": {"Hf": 0.07, "O": 0.52, "Sn": 0.41}, "r²SCAN": {"Hf": 0.09, "O": 0.51, "Sn": 0.4}, "PBEsol": {"Hf": 0.1, "O": 0.54, "Sn": 0.36}}, "isotopes": {"¹¹⁹Sn": {"I": "1/2", "γ/2π_MHz/T": -15.966, "natural_abundance_percent": 8.59, "tests_on_radicals": {"with s-like spin": {"all_electron_a_in_HSE06_MHz": -4108, "VASP's_error_percent": {"HSE06": -2, "r²SCAN": -3, "PBEsol": 4}}, "with pure p spin": {"all_electron_a_in_HSE06_MHz": -1134, "VASP's_error_percent": {"HSE06": -9, "r²SCAN": -22, "PBEsol": 8}}, "VASP's_error_in_b_in_HSE06_percent": 0}}, "¹⁷O": {"I": "5/2", "γ/2π_MHz/T": -5.774, "Q_barn": -0.0256, "natural_abundance_percent": 0.038, "tests_on_radicals": {"with s-like spin": {"all_electron_a_in_HSE06_MHz": -275, "VASP's_error_percent": {"HSE06": 3, "r²SCAN": 15, "PBEsol": 6}}, "with pure p spin": {"all_electron_a_in_HSE06_MHz": -58.8, "VASP's_error_percent": {"HSE06": 5, "r²SCAN": 69, "PBEsol": 19}}, "VASP's_error_in_b_in_HSE06_percent": 2}}, "¹⁷⁷Hf": {"I": "7/2", "γ/2π_MHz/T": 1.728, "Q_barn": 3.37, "natural_abundance_percent": 18.6, "tests_on_radicals": {"with pure d spin": "none", "with s-like spin": {"all_electron_a_in_HSE06_MHz": 511, "VASP's_error_percent": {"HSE06": 10, "r²SCAN": 10, "PBEsol": 12}}, "VASP's_error_in_b_in_HSE06_percent": -7}}}, "about_the_shells": "No symmetry was imposed on the runs. The approximate point group has those of the crystal's operations that keep the nearby atoms within 0.07 Å (0.2 Å in a flexible network, if its bonds match), and the main spins and their couplings within 15%, in HSE06 or on a mesh if one was run. Spins and tensors are averaged over it, since the supercell and its k-point often have less symmetry than the defect. Where they split like nuclei by more than that, the group found is too low. A shell is the nuclei of one element that lie about as far from the defect's middle and whose principal values match within about 5% of the largest, by symmetry or by chance. Its values are their mean, and its place, neighbours and axis are those of one of them. Only the defect's own atoms, those with the most spin and the most strongly coupled are given, and none that lies nearly as close to the defect's image in the next cell. The values are for one frozen structure, whose spin can be gathered on fewer atoms than ESR finds. A real centre that hops or tunnels between like distortions shows their average, and one on another of the host's sites may differ.", "approximate_point_group": "C1", "shells": [{"nucleus": "¹¹⁹Sn", "count": 1, "role": "the defect's own and the one with the most spin in HSE06", "place_Å": "0.24 -1.47 -1.33", "neighbours": "6 O at 2.06 to 2.43 Å", "spin_on_each_atom": {"HSE06": 0.407, "DD-PBE0": 0.4, "r²SCAN": 0.388, "PBEsol": 0.344}, "spin_in_its_sphere_in_HSE06": {"s": 0.515, "p": 0.046, "d": -0.003, "f": 0.002}, "isotropic_a_MHz": {"HSE06": -24936, "DD-PBE0": -24697, "r²SCAN": -25720, "PBEsol": -21643}, "axial_b_MHz": {"HSE06": -78.3, "DD-PBE0": -76.6, "r²SCAN": -74.6, "PBEsol": -61.8}, "principal_values_in_HSE06_MHz": [-25093, -24863, -24852], "axis_of_b_in_HSE06": "0.94 -0.22 0.26"}, {"nucleus": "¹¹⁹Sn", "count": 1, "role": "the defect's own", "place_Å": "-0.24 1.47 1.33", "from_the_nearest_atom_with_the_most_spin_Å": 4.0, "neighbours": "6 O at 2.03 to 2.21 Å", "spin_on_each_atom": {"HSE06": 0.012, "DD-PBE0": 0.012, "r²SCAN": 0.015, "PBEsol": 0.018}, "spin_in_its_sphere_in_HSE06": {"s": 0.014, "p": 0.003}, "isotropic_a_MHz": {"HSE06": -650, "DD-PBE0": -673, "r²SCAN": -966, "PBEsol": -1113}, "axial_b_MHz": {"HSE06": -7.07, "DD-PBE0": -7.08, "r²SCAN": -7.08, "PBEsol": -7.04}, "principal_values_in_HSE06_MHz": [-665, -643, -643], "axis_of_b_in_HSE06": "0.74 0.32 0.59"}, {"nucleus": "¹⁷O", "count": 1, "place_Å": "-0.56 0.04 -2.86", "from_the_nearest_atom_with_the_most_spin_Å": 2.3, "neighbours": "3 Hf at 2.14 to 2.19 Å and 1 Sn at 2.30 Å", "spin_on_each_atom": {"HSE06": 0.1, "DD-PBE0": 0.1, "r²SCAN": 0.098, "PBEsol": 0.096}, "spin_in_its_sphere_in_HSE06": {"s": 0.012, "p": 0.066}, "isotropic_a_MHz": {"HSE06": -110, "DD-PBE0": -108, "r²SCAN": -108, "PBEsol": -90.3}, "core's_part_of_a_in_HSE06_MHz": 9.56, "axial_b_MHz": {"HSE06": -13.3, "DD-PBE0": -13.3, "r²SCAN": -13.0, "PBEsol": -12.3}, "principal_values_in_HSE06_MHz": [-136, -96.5, -96.1], "axis_of_b_in_HSE06": "0.32 -0.65 0.69", "quadrupole_coupling_eQVzz/h_MHz": {"HSE06": -0.93, "DD-PBE0": -0.95, "r²SCAN": -0.98, "PBEsol": -1.14}, "η_in_HSE06": 0.2}, {"nucleus": "¹⁷O", "count": 1, "place_Å": "-1.01 0.20 -0.08", "from_the_nearest_atom_with_the_most_spin_Å": 2.43, "neighbours": "2 Sn at 2.05 to 2.43 Å and 2 Hf at 2.16 to 2.22 Å", "spin_on_each_atom": {"HSE06": 0.053, "DD-PBE0": 0.053, "r²SCAN": 0.052, "PBEsol": 0.052}, "spin_in_its_sphere_in_HSE06": {"s": 0.009, "p": 0.024}, "isotropic_a_MHz": {"HSE06": -79.3, "DD-PBE0": -78.9, "r²SCAN": -81.4, "PBEsol": -76.1}, "core's_part_of_a_in_HSE06_MHz": 2.62, "axial_b_MHz": {"HSE06": -5.25, "DD-PBE0": -5.27, "r²SCAN": -5.0, "PBEsol": -4.73}, "principal_values_in_HSE06_MHz": [-89.8, -74.4, -73.6], "axis_of_b_in_HSE06": "0.70 -0.63 -0.35", "quadrupole_coupling_eQVzz/h_MHz": {"HSE06": -3.59, "DD-PBE0": -3.58, "r²SCAN": -3.4, "PBEsol": -3.46}, "η_in_HSE06": 0.24}, {"nucleus": "¹⁷O", "count": 1, "place_Å": "1.33 -3.07 -2.11", "from_the_nearest_atom_with_the_most_spin_Å": 2.09, "neighbours": "2 Hf at 2.02 to 2.10 Å and 1 Sn at 2.09 Å", "spin_on_each_atom": {"HSE06": 0.06, "DD-PBE0": 0.06, "r²SCAN": 0.057, "PBEsol": 0.058}, "spin_in_its_sphere_in_HSE06": {"s": 0.008, "p": 0.044}, "isotropic_a_MHz": {"HSE06": -66.6, "DD-PBE0": -66.0, "r²SCAN": -64.6, "PBEsol": -57.1}, "core's_part_of_a_in_HSE06_MHz": 6.39, "axial_b_MHz": {"HSE06": -9.01, "DD-PBE0": -9.05, "r²SCAN": -8.56, "PBEsol": -8.25}, "principal_values_in_HSE06_MHz": [-84.7, -57.9, -57.4], "axis_of_b_in_HSE06": "-0.52 0.79 0.31", "quadrupole_coupling_eQVzz/h_MHz": {"HSE06": -2.83, "DD-PBE0": -2.81, "r²SCAN": -2.72, "PBEsol": -2.8}, "η_in_HSE06": 0.49}, {"nucleus": "¹⁷O", "count": 1, "place_Å": "1.99 -0.42 -1.05", "from_the_nearest_atom_with_the_most_spin_Å": 2.06, "neighbours": "2 Hf at 2.01 to 2.10 Å and 1 Sn at 2.06 Å", "spin_on_each_atom": {"HSE06": 0.059, "DD-PBE0": 0.06, "r²SCAN": 0.058, "PBEsol": 0.06}, "spin_in_its_sphere_in_HSE06": {"s": 0.007, "p": 0.045}, "isotropic_a_MHz": {"HSE06": -59.6, "DD-PBE0": -59.1, "r²SCAN": -58.2, "PBEsol": -51.8}, "core's_part_of_a_in_HSE06_MHz": 6.83, "axial_b_MHz": {"HSE06": -9.34, "DD-PBE0": -9.4, "r²SCAN": -9.05, "PBEsol": -8.9}, "principal_values_in_HSE06_MHz": [-78.2, -50.3, -50.1], "axis_of_b_in_HSE06": "0.91 0.30 0.29", "quadrupole_coupling_eQVzz/h_MHz": {"HSE06": -2.1, "DD-PBE0": -2.08, "r²SCAN": -1.99, "PBEsol": -2.07}, "η_in_HSE06": 0.53}, {"nucleus": "¹⁷O", "count": 1, "place_Å": "-1.50 -2.69 -0.30", "from_the_nearest_atom_with_the_most_spin_Å": 2.36, "neighbours": "3 Hf at 2.12 to 2.20 Å and 1 Sn at 2.36 Å", "spin_on_each_atom": {"HSE06": 0.07, "DD-PBE0": 0.07, "r²SCAN": 0.068, "PBEsol": 0.067}, "spin_in_its_sphere_in_HSE06": {"s": 0.006, "p": 0.042}, "isotropic_a_MHz": {"HSE06": -57.0, "DD-PBE0": -55.9, "r²SCAN": -57.2, "PBEsol": -45.4}, "core's_part_of_a_in_HSE06_MHz": 6.38, "axial_b_MHz": {"HSE06": -8.8, "DD-PBE0": -8.81, "r²SCAN": -8.38, "PBEsol": -7.91}, "principal_values_in_HSE06_MHz": [-74.6, -48.3, -48.1], "axis_of_b_in_HSE06": "0.56 0.59 -0.58", "quadrupole_coupling_eQVzz/h_MHz": {"HSE06": -0.67, "DD-PBE0": -0.7, "r²SCAN": -0.83, "PBEsol": -0.9}, "η_in_HSE06": 1.0}, {"nucleus": "¹⁷⁷Hf", "count": 1, "place_Å": "0.57 1.50 -3.98", "from_the_nearest_atom_with_the_most_spin_Å": 4.0, "neighbours": "7 O at 2.06 to 2.24 Å", "spin_on_each_atom": {"HSE06": 0.008, "DD-PBE0": 0.008, "r²SCAN": 0.009, "PBEsol": 0.009}, "spin_in_its_sphere_in_HSE06": {"d": 0.006}, "isotropic_a_MHz": {"HSE06": 9.07, "DD-PBE0": 9.29, "r²SCAN": 9.01, "PBEsol": 10.9}, "axial_b_MHz": {"HSE06": 0.9, "DD-PBE0": 0.91, "r²SCAN": 0.87, "PBEsol": 0.96}, "principal_values_in_HSE06_MHz": [10.9, 8.35, 8.01], "axis_of_b_in_HSE06": "0.79 0.51 -0.34"}], "agreement_between_methods": {"about": "Each is against HSE06. The overlap is 1 − Σ|s − s′|/Σ(|s| + |s′|) over all atoms, and is 1 where their spins are the same. The counts and the mean are over the shells above that have a principal value of 5 MHz or more in HSE06, and the mean is of the changes' sizes, in the principal value whose axis lies nearest to that of HSE06's largest. DD-PBE0 has nearly HSE06's share of exact exchange in this host, so their agreement is little test.", "DD-PBE0": {"overlap_of_the_atoms'_spins": 0.99, "shells_with_the_same_sign_of_a": "8 of 8", "same_strongest_shell": true, "mean_change_in_the_largest_principal_value_percent": 1}, "r²SCAN": {"overlap_of_the_atoms'_spins": 0.97, "shells_with_the_same_sign_of_a": "8 of 8", "same_strongest_shell": true, "mean_change_in_the_largest_principal_value_percent": 8}, "PBEsol": {"overlap_of_the_atoms'_spins": 0.93, "shells_with_the_same_sign_of_a": "8 of 8", "same_strongest_shell": true, "mean_change_in_the_largest_principal_value_percent": 20}}, "host_crystal": {"space_group": "P2_1/c", "primitive_cell_Å": ["5.1136 0.0000 -0.0068", "0.0000 5.1816 0.0000", "-0.8647 0.0000 5.2237"], "supercell_matrix": [[-1, 2, -1], [1, 2, 1], [2, -1, -1]], "nearest_image_Å": 12.4}, "run_times": ["a rough start in PBEsol or PBEsol+U, an HSE06 relaxation, and the couplings in HSE06 and then in the three other methods, in VASP (144 atoms): 6,568 s on 16 vCPUs (Intel Xeon)."]}